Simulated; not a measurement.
{"property": "binding of a point defect to a dislocation", "host": "GaAs", "host_structure": "zinc-blende", "dislocation": "30° Shockley partial", "burgers_vector": "1/6⟨112⟩, 2.31 Å long", "line": "⟨110⟩", "glide_plane": "{111}", "core": "Ga core", "form": "glide set, with its core atoms paired along the line", "defect": "P in place of As", "series": ["Substitutes for As, and its vacancy, at the 30° Shockley partial (Ga core) in GaAs, by defect", "P in place of As at the dislocations of GaAs, by dislocation"], "definition": "The defect's energy in the perfect crystal less that at its best place found at the core, each over the same cell without it, so that a positive value means attraction. The defect is defined by the atoms added and removed, and may take any shape. The main value has the Fermi level at the middle of each method's own gap, and on each side the charge that HSE06 makes stable there, among those found. The cores' own bands keep their filling.", "cell": "A periodic cell of 576 atoms, 16.0 Å long along the line, has two straight dislocations of opposite sign, joined by a ribbon of intrinsic stacking fault. Each lies 19 Å from the nearest other, and the cell was strained to cancel its mean stress, except along the line. The two cores are chemically unlike, and can carry opposite charges, which shifts each one's electrostatic potential. One dislocation takes the defect.", "method": "Plane-wave PAW DFT in our DFT code, at 0 K, with no vibrations or spin–orbit coupling. Every run has a cutoff of 330 eV (the middle of its fade, and below the program's default for many elements), with our DFT code's larger frozen core for As, and Gaussian smearing of 0.01 eV. r²SCAN relaxed the structures, at its own lattice. The values in HSE06 and a dielectric-dependent r²SCAN hybrid (8.6% exact exchange, which is 1/ε∞ in r²SCAN) are single points on those. Each supercell's energy follows our DFT code's search for lower electronic states, magnetic ones included. The reference is a perfect supercell of 576 atoms with the same length along the line. Forces are under 0.02 eV/Å, at the k-point (¼, ¼, ¼). Charged cells have Kumagai and Oba's correction, with r²SCAN's static permittivity (a mean of 13.7), and the two cells are aligned by the potential at the atoms farthest from the cores. A charge counts only where our own test finds its carriers bound to the defect, and not spread through the cell or along a core. A carrier that only a hybrid's own relaxation would trap is missed.", "search": "At the core the learned potential PET-MAD made 68 relaxations, from unlike sites and from random leaps. At each charge of the main search another learned potential relaxed 48 starts. DFT relaxed 22 structures: the lowest of those and some sites picked for their strain or bonding, and at other charges its own lowest and some with a bond opened. The perfect crystal was searched likewise, with 3 in DFT.", "known_errors": "This kind of calculation missed its small check against measurements. In Si, r²SCAN binds neutral O 44% and neutral B 90% more strongly than measured, and neutral Au 53% more weakly, though measurements average over sites. A weaker check of sites, mostly against images of nitride alloys, passed with 9 of 10: in eight cases in GaN, AlN and diamond (four from one experiment) r²SCAN puts the solute on the observed side of the core, as its size alone would, and in GaN it picks the dislocation that gathers more Al, but not the one that gathers more Mg. Binding energies in other hosts, and the charge levels, are unchecked. In 15 repeats, a cell with 1.8 times the atoms changed r²SCAN's binding by 0.025 eV (3%) on average, and by up to 0.08 eV (20%) for a charged dopant in GaAs. In 5, a longer line changed it by 0.016 eV (1%) on average. In 29 random cases, two searches from different seeds, one twice as wide and neither with exchanges of atoms, gave main values within 0.05 eV in 25. For a vacancy and an interstitial in SiC they differed by 0.6 and 0.7 eV (19 and 66%). In 6 cases the energy at some charge differed by over 0.1 eV, so the other charges and the levels are less sure. On 67 bindings in 14 semiconductors, r²SCAN in VASP differed by 0.024 eV (2%) on average, and at most by 0.18 eV (43%), for Cu in InP. That leaves out five in which VASP ended in another spin state, and those in which it gave no value. In 58 tests of r²SCAN, PBEsol and RPBE on small cells, these settings gave forces within 0.5% of those at 600 eV with the default cores.", "charge": {"at_the_core": 0, "in_the_perfect_crystal": 0}, "binding_energy_eV": {"r²SCAN": 0.07, "HSE06": 0.08, "dielectric-dependent r²SCAN hybrid": 0.08}, "agreement": "All find attraction. They span 0.01 eV, or 13% of their mean size.", "by_charge": {"+2": {"r²SCAN at the core": "4 Ga at 2.34–2.38 Å, 0.0 μB, but not stable while the clean core is neutral, so the core itself may hold these carriers", "r²SCAN in the perfect crystal": "leaves holes in a band"}, "+1": {"r²SCAN at the core": "4 Ga at 2.34–2.38 Å, 1.0 μB, but not stable while the clean core is neutral, so the core itself may hold these carriers", "r²SCAN in the perfect crystal": "not calculated"}, "0": {"r²SCAN at the core": "4 Ga at 2.35–2.38 Å, 0.0 μB", "r²SCAN in the perfect crystal": "4 Ga at 2.39 Å, 0.0 μB", "binding_eV": {"r²SCAN": 0.07, "HSE06": 0.08}}, "−2": {"r²SCAN at the core": "changes the other dislocation's bonds, probably by passing carriers to it", "r²SCAN in the perfect crystal": "leaves electrons in a band"}}, "charge_levels": {"about": "Transitions between the charges that count, in eV above the perfect crystal's valence edge, so with no shallow, hydrogen-like ones. HSE06 has only the charges that r²SCAN makes stable in or near its gap, at the core or in the crystal. The core's are given only within the window in which the clean core stays neutral, as judged by the clean array's bands and by opening a bond to trap two carriers.", "r²SCAN": {"crystal's_gap": 0.96, "in_the_perfect_crystal": "none found", "window": [0.18, 0.88], "at_the_core": "none found", "binding_eV_with_the_Fermi_level_at_the_window's_ends": [0.11, 0.07]}, "HSE06": {"crystal's_gap": 1.36, "in_the_perfect_crystal": "none found", "window": [0.42, 1.27], "at_the_core": "none found", "binding_eV_with_the_Fermi_level_at_the_window's_ends": [0.1, 0.08]}}, "by_place": {"about": "r²SCAN's binding at each unlike place that it relaxed, with the charge 0 there and in the perfect crystal.", "columns": ["x from the core's middle (Å)", "y", "the clean site's volume (% over the crystal's)", "nearest atoms", "binding (eV)"], "rows": [[0.1, 3.1, -0.4, "4 Ga at 2.35–2.38 Å", 0.07], [-1.1, 6.3, -2.5, "4 Ga at 2.35–2.38 Å", 0.07], [0.1, 3.1, 0.1, "4 Ga at 2.35–2.39 Å", 0.07], [2.2, -0.3, 0.6, "4 Ga at 2.35–2.41 Å", 0.03], [8.8, -10.2, 0.1, "4 Ga at 2.39 Å", 0.0, "between the dislocations"], [2.0, -0.3, 9.2, "4 Ga at 2.39–2.42 Å", -0.07], [-0.5, -3.5, 4.4, "4 Ga at 2.36–2.50 Å", -0.12]]}, "structures_in_r²SCAN": {"about": "Of the main states. Atoms are given in Å from the guest, with z along the line, and at the core y normal to {111}. The crystal's nearest neighbours are 2.45 Å apart. A Löwdin charge depends on its basis, and suits only a comparison of the two places.", "clean_core": {"period_ang": 8.02, "in_8.02_ang_of_line": {"rings_of_3_4_5_or_7_atoms": {"5": 3}, "atoms_without_their_four_usual_neighbours": {"Ga bonded to 3 As and 1 Ga": 2}}, "shortest_and_longest_bonds_ang": {"Ga–As": [2.41, 2.56], "Ga–Ga": [2.48, 2.48]}, "least_and_greatest_bond_angle_deg": [88, 129]}, "at_the_core": {"ang_from_the_core's_middle": 3.1, "side": "the extra half-plane's (compressed)", "clean_site's_Voronoi_volume_percent_over_the_crystal's": -0.4, "clean_site's_neighbours": {"Ga": 4}, "electron's_potential_energy_at_the_clean_site_over_the_far_atoms'_eV": 0.36, "nearest_atoms": "4 Ga at 2.35–2.38 Å", "ang_off_its_site": 0.01, "host_atoms_that_moved_over_0.3_bonds": 0, "Lowdin_charge_e": -0.07, "moment_added_to_the_cell_muB": 0.0, "atoms": ["P 0.00 0.00 0.00", "Ga -1.07 0.70 -1.96", "Ga 2.23 0.73 -0.17", "Ga -0.02 -2.28 0.67", "Ga -1.08 0.83 1.96", "As -3.36 -0.12 -1.85", "As 3.41 -0.15 1.77", "As 1.96 -3.35 -0.41", "As -1.11 3.16 -2.02", "Ga 0.07 -2.34 3.16", "As 2.33 3.17 -0.15", "As 0.04 -0.02 3.94", "As -3.33 -0.14 2.15", "As -1.14 3.25 1.98", "As -2.13 -3.39 0.26", "As 0.04 -0.03 -4.04", "As 3.39 -0.10 -2.21"]}, "in_the_perfect_crystal": {"nearest_atoms": "4 Ga at 2.39 Å", "ang_off_its_site": 0.0, "host_atoms_that_moved_over_0.3_bonds": 0, "Lowdin_charge_e": -0.07, "moment_added_to_the_cell_muB": 0.0, "relaxation_volume_from_the_cell's_pressure_ang3": -5.4, "atoms": ["P 0.00 0.00 0.00", "Ga 0.00 -2.39 0.00", "Ga 2.25 0.80 0.00", "Ga -1.12 0.79 -1.95", "Ga -1.13 0.80 1.95", "As -1.15 3.26 -1.99", "As -1.15 3.26 1.99", "As -3.45 0.00 -1.99", "As 1.15 -3.26 1.99", "As 2.30 3.26 0.00", "As 3.45 0.00 1.99", "As -3.45 0.00 1.99", "As 1.15 -3.26 -1.99", "As -2.30 -3.26 0.00", "As 3.45 0.00 -1.99", "As 0.00 0.00 3.99", "As 0.00 0.00 -3.99"]}}, "run_times": ["r²SCAN relaxation of the host alone in the dipole's cell, with a search for lower electronic states, in our DFT code (576 atoms): 48 s on one H200.", "a search of a defect's sites and shapes, with the learned potential PET-MAD, 2 runs (576 atoms): 137 to 249 s each on 16 vCPUs (AMD EPYC, Intel Xeon).", "r²SCAN relaxation of the defect in the dipole's cell, with a search for lower electronic states, in our DFT code, 22 runs (576 atoms): 46 to 272 s each on one H100.", "relaxations with a learned potential, and not DFT, 7 runs (576 atoms): 3 to 12 s each on one shared H100.", "r²SCAN relaxation of the host after the guest has left, in the dipole's cell, with a search for lower electronic states, in our DFT code (576 atoms): 71 s on one H100.", "HSE06 single point of the defect in the dipole's cell, with a search for lower electronic states, in our DFT code, 3 runs (576 atoms): 98 to 100 s each on one H100.", "HSE06 single point of the host alone in the dipole's cell, with a search for lower electronic states, in our DFT code (576 atoms): 93 s on one H100.", "r²SCAN relaxation of carriers that the clean core traps, in the dipole's cell, with a search for lower electronic states, in our DFT code, 2 runs (576 atoms): 45 to 261 s each on one H200.", "HSE06 single point of carriers that the clean core traps, in the dipole's cell, with a search for lower electronic states, in our DFT code (576 atoms): 93 s on one H200.", "dielectric-dependent r²SCAN hybrid single point of the defect in the dipole's cell, with a search for lower electronic states, in our DFT code (576 atoms): 127 s on one H100.", "dielectric-dependent r²SCAN hybrid single point of the host alone in the dipole's cell, with a search for lower electronic states, in our DFT code (576 atoms): 113 s on one H200.", "r²SCAN relaxation of the host alone in the perfect supercell, with a search for lower electronic states, in our DFT code (576 atoms): 41 s on one H100.", "r²SCAN relaxation of the defect in the perfect supercell, with a search for lower electronic states, in our DFT code, 3 runs (576 atoms): 44 to 58 s each on one H100.", "HSE06 single point of the defect in the perfect supercell, with a search for lower electronic states, in our DFT code (576 atoms): 99 s on one H100.", "HSE06 single point of the host alone in the perfect supercell, with a search for lower electronic states, in our DFT code (576 atoms): 87 s on one H200.", "dielectric-dependent r²SCAN hybrid single point of the defect in the perfect supercell, with a search for lower electronic states, in our DFT code (576 atoms): 128 s on one H100.", "dielectric-dependent r²SCAN hybrid single point of the host alone in the perfect supercell, with a search for lower electronic states, in our DFT code (576 atoms): 114 s on one H200."]}